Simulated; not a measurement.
{"formula": "Li2Mg2P3O9N", "space_group": "P2_13", "property": "point defect", "of": {"defect": "F on O's site", "site": ["O", "12b", 0.0094, 0.8861, 0.2099]}, "method": {"name": "DD-RSH-CAM supercell at one k-point, with the atoms held where r²SCAN left them after a search in PBEsol, and corrected for its size", "program": "VASP 6.6.1, with our DFT code for the band gap and the permittivities, and pydefect 0.10.1 for the correction", "known_error": "Seventeen donors' levels were 0.19 eV from measured ones on average, but the six deeper than 0.1 eV were 0.4 off and the worst 1.7."}, "notes": ["Charges from +3 to −1 were calculated, in a supercell of 68 atoms whose images lie 9.1 Å apart. There, at one mean-value k-point, away from Γ, VASP relaxed 18 defect structures with PBEsol, and then, with r²SCAN, the best at each charge that the defect held. A relaxation stops, often at its first step in the second functional, once it is predicted to gain under 4 meV more in the first or 8 meV in the second, and that gain is counted. One that runs out of steps may have up to 50 meV left. The size correction (after Kumagai and Oba) uses a static permittivity of 6.3. Of three sites it is on the one that is lowest at a charge of +1, by 0.01 and 0.06 eV in PBEsol. Its other charges were started only there, and on another site its levels may differ.", "Only the nearest neighbours are listed, so longer bonds may be left out.", "In our tests on nine oxides of Zn, Cd or main-group metals, DD-RSH-CAM's gap was always wider than the measured one, by 0.7 eV on average. So this gap may be too wide, and levels may lie nearer one edge or both than is given.", "The remaining notes are on the crystal's structure and ground state.", "The gap in r²SCAN is typically 20 to 30% too narrow, by our tests."], "caution": "Some of these results are doubtful; see the notes after them.", "structure": {"cell": {"a": 9.107}, "sites": [["Li", "4a", 0.0583, 0.0583, 0.0583], ["Li", "4a", 0.8345, 0.8345, 0.8345], ["Mg", "4a", 0.4018, 0.4018, 0.4018], ["Mg", "4a", 0.5806, 0.5806, 0.5806], ["P", "12b", 0.092, 0.2665, 0.347], ["O", "12b", -0.005, 0.6342, 0.1019], ["O", "12b", 0.0094, 0.8861, 0.2099], ["O", "12b", 0.0389, 0.7999, 0.8233], ["N", "4a", 0.2025, 0.2025, 0.2025]], "relaxed_in": "r²SCAN", "starting_structure": "a calculated one from the Open Quantum Materials Database"}, "values": {"host_band_gap_eV": 10.15, "stable_charges": [1, -1], "transition_levels": [{"charges": "+1/-1", "above_valence_band_eV": 6.29, "below_conduction_band_eV": 3.86}]}, "ground_state": {"method": "r²SCAN", "program": "our DFT code", "energy_above_hull_meV_per_atom": 1, "magnetic_order": "none"}, "notes_on_the_results": {"notes": ["VASP then ran DD-RSH-CAM on three of the defect's structures and on the perfect cell, with the atoms held. Those are the states that were stable in r²SCAN or might become so, and the hybrid hasn't tested any other charge. The valence-band top is the perfect cell's highest level, moved by r²SCAN's step from its k-point to the true top, and the gap of 10.1 eV is DD-RSH-CAM's by our DFT code. DD-RSH-CAM's share of exact exchange falls from 100% at short range to 39% at long range, which is the inverse of the crystal's electronic permittivity, and is half way between at 0.3 Å.", "As the Fermi level rises through the gap, the defect's charge goes from +1 to −1. (+1/−1) lies 6.29 eV above the valence-band top and 3.86 eV below the conduction-band bottom. It takes more than one electron at once (negative U), and there the charge 0 lies 1.08 eV higher.", "Counting from the valence-band top, the study from r²SCAN's energies, in HSE06's gap of 7.5 eV, has (+1/−1) at 4.25 eV. That puts (+1/−1) 3.21 eV below HSE06's conduction-band bottom.", "At a charge of +1, it has 1 P at 1.60 Å, where O had 1 P at 1.52 Å, and one Li atom has moved 0.8 Å away from the defect's site. At a charge of −1, it has 2 Li at 1.81 Å and 1 Mg at 1.98 Å, where O had 1 P at 1.52 Å and 1 Mg at 2.04 Å (of which 1 P is now 2.80 Å away), and lies 1.9 Å off the site, and one Li atom has moved 2.1 Å off its site.", "At a charge of +1, DD-RSH-CAM leaves a force of 1.4 eV/Å, net of any in the perfect cell, on an atom, so that state might gain up to some tenths of an eV by relaxing."]}, "run_times": {"this_property": ["Our DFT code, r²SCAN DFPT permittivity and Born charges with their ground state (68 atoms, 3×3×3 k-mesh, further k-points of its own for the field's response): 49 s on 16 vCPUs (Intel Xeon).", "Our DFT code, RPA@r²SCAN dielectric matrix at one q-point with its ground state (68 atoms, 1 k-point, 3,151 empty bands, 100 eV screening cutoff): 3.0 min on 16 vCPUs (Intel Xeon).", "Our DFT code, DD-RSH-CAM single point (68 atoms, 2×2×2 k-mesh): 3.4 min on 16 vCPUs (Intel Xeon).", "Our DFT code, DD-RSH-CAM's screened stand-in single point with band energies (68 atoms, 2×2×2 k-mesh, bands at 1 k-point): 4.7 min on 16 vCPUs (Intel Xeon).", "Our DFT code, r²SCAN single point (68 atoms, 3×3×3 k-mesh): 12 s on 16 vCPUs (Intel Xeon).", "Our DFT code, HSE06 single point with band energies (68 atoms, 2×2×2 k-mesh, bands at 1 k-point): 4.1 min on 16 vCPUs (Intel Xeon).", "Our DFT code, r²SCAN single point with band energies (68 atoms, 32 k-points, bands at 4 k-points): 18 s on 16 vCPUs (Intel Xeon).", "Our DFT code, r²SCAN DFPT Γ-point phonons, permittivity and Born charges with their ground state (68 atoms, 3×3×3 k-mesh, further k-points of its own for the field's response): 9.4 min on 16 vCPUs (Intel Xeon).", "pydefect, finite-size charge corrections, 20 runs: 2 to 3 s each on 4 vCPUs, summing to 45 s.", "Its runs, timed or not, include those on the perfect crystal, and the semilocal search for the defect's structures."]}}